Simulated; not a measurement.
{"material": "PtSn₂ on AlN(000-1)", "family": "contacts to nitride semiconductors", "design": {"semiconductor": "AlN", "face": "(000-1)", "contact": "PtSn2"}, "name": "PtSn₂ on AlN(000-1)", "semiconductor": "AlN", "semiconductor_face": "(000-1)", "contact": "PtSn2", "contact_structure": "relaxed from COD 1539835", "contact_space_group": "Fm-3m", "spin": "none, so any magnetic order is left out", "terminating_element": null, "segregated_element": null, "method": "Periodic cells of alternating semiconductor and contact, each with two interfaces and its own orientation of the contact, which takes the strain. The learned potential PET-MAD chose each cell's endings and arrangement. Our DFT code then relaxed all but the semiconductor's middle in r²SCAN (PAW, 480 eV). A barrier joins r²SCAN's Fermi level to the bulk's HSE06 band edges through the electrostatic potential in that middle, with spin–orbit coupling in the valence edge. It is the named face's, and the interface energy is the mean of that face's and the opposite one's. The interface energy is against the bulk semiconductor and the strained contact, whose strain energy is the learned potential's, at the chemical potentials given, which are in the middle of any range that is left free, and against the pure element for any added atoms. That with no reservoir has each cell at the potentials that favour it least, of those that the two crystals allow. A relaxation has settled once its forces are under 0.12 eV/Å and the next step promises under 0.03 eV, or once they are under 0.35 eV/Å and two steps have gained under 0.03 eV.", "check_against_measurements": {"summary": "This method failed its comparison with measurements on such contacts. Against published electron barriers of 13 contacts on GaN and AlN, it was 1.16 eV off (root mean square), though studies of n-type and p-type layers differ by more than that among themselves. Within one study, the difference between two contacts was 1.00 eV off, which is worse than the 0.42 eV of predicting none. AlGaN₂, BN, most compounds and interface energies are unchecked. That comparison came before the search was made to favour stoichiometric faces, and a rerun of most of its cases was still worse than predicting none. The calculated gaps of GaN and AlN are 3.15 and 5.61 eV, against a measured 3.43 (Liu et al., MRS Proceedings) and 6.02 (Physical Review B 82, 075208, 2010). So these values are this method's, and aren't known to be a real contact's.", "properties": {}}, "notes": ["on this polar face the barrier is rough, as the potential's slope in the semiconductor's middle is followed in a straight line to the face", "every interface is clean and at 0 K; the search lets the outer 3 to 4 Å of each crystal mix, which for a reactive metal can take up most or all of the contact, as that may be only 11 Å thick", "the search is short and can miss the lowest arrangement, and the barriers have no image lowering or band bending", "the k-mesh is shifted to leave out the zone's centre, so states at a band's very edge aren't sampled; a negative barrier means that the Fermi level lies in the band, and its size is rough", "VASP supplied the band edges' small steps from the k-mesh to the true extrema, and the spin–orbit shift", "in choosing the cells, any more or less N than a stoichiometric face has was priced at whichever end of the semiconductor's range of chemical potentials favours it least", "the search could add or remove outer atoms, so the element that meets the contact needn't be the one that usually ends this face"], "electron_barrier_eV": 3.07, "hole_barrier_eV": 2.54, "hse06_band_gap_eV": 5.61, "interface_energy_J_per_m2": 1.86, "interface_energy_with_no_reservoir_J_per_m2": 2.26, "values_are": "means over the cells", "cells_without_a_result": 0, "barrier_standard_error_eV": 0.19, "barrier_standard_error_is": "from the 0.27 eV by which such a contact's cells usually scatter", "chemical_potentials_against_the_elements_eV": {"Al": -1.63, "N": -1.63, "Pt": -0.78, "Sn": -0.39}, "cells": [{"contact_face": "(111)", "contact_strains_percent": [1.7, 1.7], "area_angstrom2": 75.2, "formula": "Al81N81Pt18Sn27", "electron_barrier_eV": 2.94, "hole_barrier_eV": 2.67, "interface_energy_J_per_m2": 1.85, "rough_electron_barrier_at_the_opposite_face_eV": 2.79, "k_mesh": [4, 4, 1], "largest_force_eV_per_angstrom": 0.021, "relaxation_settled": true, "thickest_mixed_layer_angstrom": 0.0, "contact_atoms": 45, "contact_atoms_over_3.6_angstrom_from_the_semiconductors": 26, "structure_from_the_learned_potential": {"lattice_angstrom": [[9.318, 0.0, 0.0], [4.659, 8.069, 0.0], [2.25, -1.151, 36.128]], "species": ["Sn", "Sn", "Sn", "Sn", "Sn", "Sn", "Sn", "Sn", "Pt", "Pt", "Pt", "Pt", "Pt", "Pt", "Al", "Al", "Al", "Al", "Al", "Al", "Al", "Al", "Al", "N", "N", "N", "N", "N", "N", "N", "N", "N", "Al", "Al", "Al", "Al", "Al", "Al", "Al", "Al", "Al", "N", "N", "N", "N", "N", "N", "N", "N", "N", "Al", "Al", "Al", "Al", "Al", "Al", "Al", "Al", "Al", "N", "N", "N", "N", "N", "N", "N", "N", "N", "Al", "Al", "Al", "Al", "Al", "Al", "Al", "Al", "Al", "N", "N", "N", "N", "N", "N", "N", "N", "N", "Al", "Al", "Al", "Al", "Al", "Al", "Al", "Al", "Al", "N", "N", "N", "N", "N", "N", "N", "N", "N", "Al", "Al", "Al", "Al", "Al", "Al", "Al", "Al", "Al", "N", "N", "N", "N", "N", "N", "N", "N", "N", "Al", "Al", "Al", "Al", "Al", "Al", "Al", "Al", "Al", "N", "N", "N", "N", "N", "N", "N", "N", "N", "Al", "Al", "Al", "Al", "Al", "Al", "Al", "Al", "Al", "N", "N", "N", "N", "N", "N", "N", "N", "N", "Al", "Al", "Al", "Al", "Al", "Al", "Al", "Al", "Al", "N", "N", "N", "N", "N", "N", "N", "N", "N", "Sn", "Sn", "Sn", "Sn", "Sn", "Sn", "Pt", "Pt", "Pt", "Sn", "Pt", "Sn", "Sn", "Sn", "Sn", "Pt", "Pt", "Pt", "Pt", "Sn", "Sn", "Sn", "Sn", "Sn", "Sn", "Sn", "Sn", "Pt", "Pt", "Pt", "Pt"], "cartesian_positions_angstrom": [[3.982, 3.058, -15.388], [8.586, 3.067, -15.33], [10.94, 7.127, -15.336], [6.299, 7.093, -15.313], [1.68, 1.668, -13.282], [4.041, 5.738, -13.265], [8.561, 5.79, -13.201], [6.21, 1.778, -13.165], [8.579, 3.1, -12.646], [3.928, 3.078, -12.68], [10.882, 7.137, -12.643], [8.646, 0.356, -12.653], [6.36, 7.07, -12.508], [10.936, 4.436, -12.272], [7.707, 8.017, -10.351], [6.227, 5.456, -10.346], [4.654, 8.069, -10.322], [4.629, 2.706, -10.272], [7.795, 2.699, -10.246], [10.878, 8.039, -10.246], [9.413, 5.329, -10.227], [10.881, 2.77, -10.226], [12.356, 5.331, -10.221], [6.214, 3.623, -9.775], [4.627, 0.875, -9.774], [1.548, 0.937, -9.732], [4.619, 6.256, -9.728], [7.83, 6.238, -9.704], [7.747, 0.906, -9.67], [9.321, 3.579, -9.576], [10.88, 6.28, -9.571], [3.116, 3.58, -9.567], [4.649, 0.89, -7.794], [6.213, 3.597, -7.794], [1.551, 0.904, -7.778], [4.65, 6.273, -7.776], [7.78, 6.267, -7.764], [7.758, 0.9, -7.752], [9.317, 3.583, -7.68], [3.11, 3.584, -7.681], [10.874, 6.278, -7.677], [7.762, 8.067, -7.212], [6.212, 5.382, -7.212], [0.001, -0.001, -7.204], [4.68, 2.678, -7.196], [7.746, 2.692, -7.178], [6.2, 0.015, -7.176], [1.554, 2.676, -7.147], [9.315, 5.381, -7.142], [3.118, 5.384, -7.145], [0.003, -0.001, -5.279], [10.872, 2.68, -5.246], [12.432, 5.383, -5.244], [7.764, 8.069, -5.282], [4.67, 2.683, -5.273], [6.212, 5.381, -5.282], [10.866, 8.078, -5.263], [7.755, 2.69, -5.264], [9.313, 5.382, -5.243], [7.766, 0.895, -4.692], [9.314, 3.582, -4.685], [10.872, 6.28, -4.685], [1.554, 0.887, -4.687], [3.113, 3.581, -4.69], [4.667, 6.279, -4.687], [4.653, 0.895, -4.688], [6.209, 3.591, -4.689], [7.758, 6.28, -4.69], [7.765, 0.897, -2.781], [9.318, 3.586, -2.781], [10.871, 6.276, -2.781], [1.553, 0.897, -2.781], [3.106, 3.586, -2.781], [4.659, 6.276, -2.781], [4.659, 0.897, -2.781], [6.212, 3.586, -2.781], [7.765, 6.276, -2.781], [0.0, 0.0, -2.193], [10.871, 2.69, -2.193], [12.424, 5.38, -2.193], [7.765, 8.069, -2.193], [4.659, 2.69, -2.193], [6.212, 5.38, -2.193], [10.871, 8.069, -2.193], [7.765, 2.69, -2.193], [9.318, 5.38, -2.193], [0.0, 0.0, -0.294], [10.871, 2.69, -0.294], [12.424, 5.38, -0.294], [7.765, 8.069, -0.294], [4.659, 2.69, -0.294], [6.212, 5.38, -0.294], [10.871, 8.069, -0.294], [7.765, 2.69, -0.294], [9.318, 5.38, -0.294], [7.765, 0.897, 0.294], [9.318, 3.586, 0.294], [10.871, 6.276, 0.294], [1.553, 0.897, 0.294], [3.106, 3.586, 0.294], [4.659, 6.276, 0.294], [4.659, 0.897, 0.294], [6.212, 3.586, 0.294], [7.765, 6.276, 0.294], [7.765, 0.897, 2.193], [9.318, 3.586, 2.193], [10.871, 6.276, 2.193], [1.553, 0.897, 2.193], [3.106, 3.586, 2.193], [4.659, 6.276, 2.193], [4.659, 0.897, 2.193], [6.212, 3.586, 2.193], [7.765, 6.276, 2.193], [0.0, 0.0, 2.781], [10.871, 2.69, 2.781], [12.424, 5.38, 2.781], [7.765, 8.069, 2.781], [4.659, 2.69, 2.781], [6.212, 5.38, 2.781], [10.871, 8.069, 2.781], [7.765, 2.69, 2.781], [9.318, 5.38, 2.781], [0.002, -0.0, 4.677], [10.872, 2.688, 4.68], [12.426, 5.379, 4.68], [7.765, 8.069, 4.677], [4.661, 2.688, 4.678], [6.213, 5.379, 4.675], [10.872, 8.07, 4.677], [7.764, 2.688, 4.678], [9.318, 5.379, 4.68], [7.766, 0.894, 5.282], [9.314, 3.583, 5.272], [10.871, 6.28, 5.271], [1.553, 0.893, 5.275], [3.11, 3.583, 5.272], [4.663, 6.277, 5.276], [4.659, 0.894, 5.282], [6.212, 3.587, 5.281], [7.761, 6.277, 5.275], [9.313, 3.582, 7.164], [3.111, 3.582, 7.165], [10.871, 6.282, 7.162], [4.668, 6.279, 7.169], [7.757, 6.279, 7.169], [1.553, 0.891, 7.169], [4.656, 0.892, 7.177], [7.769, 0.892, 7.177], [6.212, 3.591, 7.175], [3.11, 5.382, 7.739], [9.314, 5.382, 7.739], [1.554, 2.686, 7.744], [7.754, 2.683, 7.782], [4.67, 2.683, 7.782], [4.664, 8.066, 7.793], [7.761, 8.066, 7.792], [6.212, 0.007, 7.789], [6.212, 5.381, 7.802], [3.132, 5.386, 9.616], [9.296, 5.385, 9.616], [1.554, 2.67, 9.628], [7.753, 2.684, 9.67], [4.674, 2.684, 9.67], [6.214, 0.009, 9.679], [7.733, 8.052, 9.696], [4.695, 8.052, 9.697], [6.213, 5.408, 9.714], [10.872, 6.268, 10.18], [9.313, 3.585, 10.176], [3.111, 3.586, 10.176], [7.783, 0.887, 10.294], [4.642, 0.888, 10.294], [1.555, 0.925, 10.288], [4.636, 6.263, 10.288], [7.791, 6.263, 10.286], [6.212, 3.597, 10.317], [10.872, 6.098, 12.291], [9.238, 3.569, 12.312], [3.187, 3.571, 12.312], [8.203, 0.706, 12.41], [4.222, 0.699, 12.409], [6.214, 4.045, 12.476], [8.194, 6.041, 12.537], [4.232, 6.041, 12.542], [1.555, 1.482, 12.576], [6.214, 7.221, 13.739], [6.215, 0.061, 13.943], [6.209, 2.446, 15.039], [8.657, 5.87, 15.234], [1.557, 2.017, 15.256], [3.772, 5.866, 15.238], [3.889, 3.281, 16.308], [6.212, 7.35, 16.364], [8.538, 3.283, 16.293], [10.872, 7.086, 16.425], [8.468, 0.579, 17.04], [10.873, 4.509, 17.251], [3.956, 0.58, 17.054], [6.209, 4.697, 17.193], [3.889, 3.248, 19.064], [6.215, 7.356, 19.071], [8.522, 3.254, 19.035], [10.862, 7.272, 19.09], [10.857, 4.59, 20.057], [8.526, 0.576, 19.959], [6.212, 4.633, 20.006], [3.886, 0.568, 19.975]]}, "structure_relaxed_in_r2scan": {"lattice_angstrom": [[9.318, 0.0, 0.0], [4.659, 8.069, 0.0], [2.229, -1.074, 36.148]], "species": ["Sn", "Sn", "Sn", "Sn", "Sn", "Sn", "Sn", "Sn", "Pt", "Pt", "Pt", "Pt", "Pt", "Pt", "Al", "Al", "Al", "Al", "Al", "Al", "Al", "Al", "Al", "N", "N", "N", "N", "N", "N", "N", "N", "N", "Al", "Al", "Al", "Al", "Al", "Al", "Al", "Al", "Al", "N", "N", "N", "N", "N", "N", "N", "N", "N", "Al", "Al", "Al", "Al", "Al", "Al", "Al", "Al", "Al", "N", "N", "N", "N", "N", "N", "N", "N", "N", "Al", "Al", "Al", "Al", "Al", "Al", "Al", "Al", "Al", "N", "N", "N", "N", "N", "N", "N", "N", "N", "Al", "Al", "Al", "Al", "Al", "Al", "Al", "Al", "Al", "N", "N", "N", "N", "N", "N", "N", "N", "N", "Al", "Al", "Al", "Al", "Al", "Al", "Al", "Al", "Al", "N", "N", "N", "N", "N", "N", "N", "N", "N", "Al", "Al", "Al", "Al", "Al", "Al", "Al", "Al", "Al", "N", "N", "N", "N", "N", "N", "N", "N", "N", "Al", "Al", "Al", "Al", "Al", "Al", "Al", "Al", "Al", "N", "N", "N", "N", "N", "N", "N", "N", "N", "Al", "Al", "Al", "Al", "Al", "Al", "Al", "Al", "Al", "N", "N", "N", "N", "N", "N", "N", "N", "N", "Sn", "Sn", "Sn", "Sn", "Sn", "Sn", "Pt", "Pt", "Pt", "Sn", "Pt", "Sn", "Sn", "Sn", "Sn", "Pt", "Pt", "Pt", "Pt", "Sn", "Sn", "Sn", "Sn", "Sn", "Sn", "Sn", "Sn", "Pt", "Pt", "Pt", "Pt"], "cartesian_positions_angstrom": [[3.971, 3.036, -15.407], [8.607, 3.022, -15.369], [10.947, 7.105, -15.353], [6.31, 7.079, -15.294], [1.593, 1.716, -13.264], [4.001, 5.736, -13.238], [8.573, 5.741, -13.179], [6.207, 1.783, -13.214], [8.496, 3.091, -12.688], [3.929, 3.047, -12.708], [10.806, 7.191, -12.672], [8.63, 0.308, -12.634], [6.399, 7.056, -12.506], [10.932, 4.452, -12.256], [7.701, 8.007, -10.368], [6.235, 5.471, -10.363], [4.644, 8.073, -10.319], [4.627, 2.708, -10.311], [7.793, 2.712, -10.281], [10.874, 8.032, -10.275], [9.421, 5.334, -10.201], [10.886, 2.775, -10.221], [12.359, 5.327, -10.211], [6.208, 3.63, -9.772], [4.624, 0.876, -9.773], [1.545, 0.935, -9.721], [4.623, 6.262, -9.71], [7.836, 6.239, -9.677], [7.734, 0.918, -9.669], [9.317, 3.573, -9.567], [10.892, 6.287, -9.554], [3.126, 3.575, -9.558], [4.649, 0.892, -7.821], [6.211, 3.6, -7.821], [1.552, 0.905, -7.794], [4.652, 6.274, -7.788], [7.782, 6.268, -7.771], [7.753, 0.905, -7.771], [9.316, 3.581, -7.695], [3.115, 3.582, -7.693], [10.878, 6.282, -7.685], [7.761, 8.07, -7.202], [6.212, 5.383, -7.2], [-0.002, 0.003, -7.199], [4.682, 2.677, -7.188], [7.744, 2.696, -7.171], [6.198, 0.017, -7.168], [1.555, 2.678, -7.142], [9.319, 5.38, -7.135], [3.12, 5.382, -7.137], [0.001, 0.0, -5.285], [10.872, 2.681, -5.253], [12.433, 5.383, -5.25], [7.764, 8.071, -5.287], [4.671, 2.683, -5.28], [6.211, 5.38, -5.287], [10.865, 8.081, -5.27], [7.753, 2.691, -5.271], [9.314, 5.382, -5.248], [7.766, 0.897, -4.685], [9.314, 3.582, -4.679], [10.873, 6.282, -4.679], [1.553, 0.889, -4.682], [3.113, 3.582, -4.683], [4.666, 6.281, -4.681], [4.653, 0.896, -4.681], [6.21, 3.592, -4.681], [7.76, 6.28, -4.684], [7.765, 0.897, -2.781], [9.318, 3.586, -2.781], [10.871, 6.276, -2.781], [1.553, 0.897, -2.781], [3.106, 3.586, -2.781], [4.659, 6.276, -2.781], [4.659, 0.897, -2.781], [6.212, 3.586, -2.781], [7.765, 6.276, -2.781], [0.0, 0.0, -2.193], [10.871, 2.69, -2.193], [12.424, 5.38, -2.193], [7.765, 8.069, -2.193], [4.659, 2.69, -2.193], [6.212, 5.38, -2.193], [10.871, 8.069, -2.193], [7.765, 2.69, -2.193], [9.318, 5.38, -2.193], [0.0, 0.0, -0.294], [10.871, 2.69, -0.294], [12.424, 5.38, -0.294], [7.765, 8.069, -0.294], [4.659, 2.69, -0.294], [6.212, 5.38, -0.294], [10.871, 8.069, -0.294], [7.765, 2.69, -0.294], [9.318, 5.38, -0.294], [7.765, 0.897, 0.294], [9.318, 3.586, 0.294], [10.871, 6.276, 0.294], [1.553, 0.897, 0.294], [3.106, 3.586, 0.294], [4.659, 6.276, 0.294], [4.659, 0.897, 0.294], [6.212, 3.586, 0.294], [7.765, 6.276, 0.294], [7.765, 0.897, 2.193], [9.318, 3.586, 2.193], [10.871, 6.276, 2.193], [1.553, 0.897, 2.193], [3.106, 3.586, 2.193], [4.659, 6.276, 2.193], [4.659, 0.897, 2.193], [6.212, 3.586, 2.193], [7.765, 6.276, 2.193], [0.0, 0.0, 2.781], [10.871, 2.69, 2.781], [12.424, 5.38, 2.781], [7.765, 8.069, 2.781], [4.659, 2.69, 2.781], [6.212, 5.38, 2.781], [10.871, 8.069, 2.781], [7.765, 2.69, 2.781], [9.318, 5.38, 2.781], [0.001, -0.003, 4.681], [10.871, 2.686, 4.683], [12.425, 5.378, 4.684], [7.764, 8.066, 4.681], [4.66, 2.687, 4.681], [6.212, 5.378, 4.68], [10.87, 8.069, 4.68], [7.763, 2.687, 4.681], [9.316, 5.378, 4.683], [7.765, 0.893, 5.274], [9.314, 3.582, 5.266], [10.87, 6.278, 5.266], [1.553, 0.892, 5.268], [3.11, 3.582, 5.267], [4.662, 6.274, 5.269], [4.659, 0.893, 5.274], [6.212, 3.585, 5.273], [7.762, 6.274, 5.27], [9.315, 3.579, 7.166], [3.109, 3.579, 7.167], [10.87, 6.277, 7.164], [4.665, 6.273, 7.171], [7.758, 6.272, 7.172], [1.553, 0.889, 7.17], [4.656, 0.889, 7.176], [7.767, 0.889, 7.176], [6.212, 3.586, 7.174], [3.106, 5.378, 7.727], [9.317, 5.376, 7.73], [1.553, 2.685, 7.732], [7.756, 2.681, 7.769], [4.668, 2.68, 7.77], [4.661, 8.064, 7.764], [7.762, 8.062, 7.766], [6.211, 0.003, 7.778], [6.212, 5.374, 7.777], [3.128, 5.384, 9.617], [9.294, 5.381, 9.622], [1.554, 2.662, 9.631], [7.756, 2.682, 9.668], [4.666, 2.679, 9.67], [6.209, 0.003, 9.681], [7.728, 8.045, 9.682], [4.696, 8.047, 9.679], [6.212, 5.402, 9.703], [10.869, 6.265, 10.174], [9.319, 3.582, 10.169], [3.106, 3.586, 10.162], [7.787, 0.88, 10.26], [4.634, 0.878, 10.27], [1.553, 0.913, 10.239], [4.639, 6.263, 10.233], [7.785, 6.259, 10.241], [6.211, 3.592, 10.287], [10.875, 6.133, 12.309], [9.261, 3.567, 12.335], [3.17, 3.584, 12.326], [8.191, 0.718, 12.393], [4.213, 0.688, 12.405], [6.199, 4.003, 12.475], [8.174, 6.023, 12.514], [4.253, 6.057, 12.495], [1.569, 1.462, 12.576], [6.215, 7.216, 13.768], [6.208, 0.124, 13.925], [6.204, 2.42, 15.161], [8.648, 5.916, 15.259], [1.558, 2.034, 15.294], [3.768, 5.892, 15.237], [3.896, 3.326, 16.349], [6.233, 7.417, 16.392], [8.535, 3.336, 16.346], [10.908, 7.147, 16.422], [8.498, 0.636, 17.068], [10.89, 4.562, 17.275], [3.978, 0.63, 17.074], [6.218, 4.761, 17.209], [3.881, 3.322, 19.084], [6.215, 7.402, 19.079], [8.522, 3.331, 19.072], [10.848, 7.314, 19.086], [10.855, 4.634, 20.08], [8.506, 0.642, 19.929], [6.217, 4.694, 20.009], [3.88, 0.634, 19.945]]}}, {"contact_face": "(111)", "contact_strains_percent": [3.5, 3.5], "area_angstrom2": 58.5, "formula": "Al63N63Pt14Sn20", "electron_barrier_eV": 3.2, "hole_barrier_eV": 2.41, "interface_energy_J_per_m2": 1.87, "rough_electron_barrier_at_the_opposite_face_eV": 2.59, "k_mesh": [4, 4, 1], "largest_force_eV_per_angstrom": 0.101, "relaxation_settled": true, "thickest_mixed_layer_angstrom": 0.0, "contact_atoms": 34, "contact_atoms_over_3.6_angstrom_from_the_semiconductors": 19, "structure_from_the_learned_potential": {"lattice_angstrom": [[6.212, 5.38, 0.0], [-7.765, 2.69, 0.0], [0.654, -2.816, 35.823]], "species": ["Sn", "Sn", "Sn", "Sn", "Sn", "Sn", "Pt", "Pt", "Pt", "Pt", "Pt", "Al", "Al", "Al", "Al", "Al", "Al", "Al", "N", "N", "N", "N", "N", "N", "N", "Al", "Al", "Al", "Al", "Al", "Al", "Al", "N", "N", "N", "N", "N", "N", "N", "Al", "Al", "Al", "Al", "Al", "Al", "Al", "N", "N", "N", "N", "N", "N", "N", "Al", "Al", "Al", "Al", "Al", "Al", "Al", "N", "N", "N", "N", "N", "N", "N", "Al", "Al", "Al", "Al", "Al", "Al", "Al", "N", "N", "N", "N", "N", "N", "N", "Al", "Al", "Al", "Al", "Al", "Al", "Al", "N", "N", "N", "N", "N", "N", "N", "Al", "Al", "Al", "Al", "Al", "Al", "Al", "N", "N", "N", "N", "N", "N", "N", "Al", "Al", "Al", "Al", "Al", "Al", "Al", "N", "N", "N", "N", "N", "N", "N", "Al", "Al", "Al", "Al", "Al", "Al", "Al", "N", "N", "N", "N", "N", "N", "N", "Sn", "Sn", "Sn", "Sn", "Pt", "Pt", "Pt", "Sn", "Sn", "Sn", "Sn", "Pt", "Pt", "Pt", "Sn", "Sn", "Sn", "Sn", "Sn", "Sn", "Pt", "Pt", "Pt"], "cartesian_positions_angstrom": [[-0.132, 0.122, -15.47], [-3.222, 3.679, -15.25], [1.401, 4.637, -15.163], [2.12, 1.951, -13.215], [-1.304, 5.634, -13.226], [-2.569, 1.02, -13.205], [0.015, 0.254, -12.819], [-3.204, 3.804, -12.515], [0.971, 7.186, -12.527], [-0.562, 2.962, -12.507], [1.653, 4.554, -12.387], [0.007, 0.014, -10.328], [0.091, 5.379, -10.3], [1.506, 2.788, -10.276], [-3.1, 5.315, -10.27], [-4.678, 2.684, -10.265], [3.027, 5.34, -10.242], [-1.528, 2.698, -10.249], [-1.533, 6.254, -9.779], [-1.593, 0.87, -9.743], [-6.219, 3.651, -9.724], [3.138, 3.552, -9.677], [-3.106, 3.546, -9.649], [-0.016, 3.624, -9.588], [1.557, 6.298, -9.581], [-1.541, 6.27, -7.797], [-1.564, 0.886, -7.782], [-6.214, 3.605, -7.776], [3.115, 3.575, -7.74], [-3.106, 3.575, -7.722], [-0.005, 3.598, -7.701], [1.549, 6.284, -7.696], [-1.554, 8.066, -7.225], [-3.088, 5.379, -7.193], [3.111, 5.369, -7.176], [-1.557, 2.669, -7.174], [1.557, 2.694, -7.17], [-4.672, 2.706, -7.166], [-0.011, 5.392, -7.155], [-4.664, 2.697, -5.258], [-3.098, 5.382, -5.27], [-1.554, 2.681, -5.261], [-0.007, 5.385, -5.253], [-0.0, -0.002, -5.287], [1.556, 2.687, -5.26], [3.112, 5.376, -5.262], [-6.22, 3.584, -4.687], [3.109, 3.582, -4.688], [-3.105, 3.588, -4.69], [-1.556, 6.283, -4.685], [-1.549, 0.891, -4.688], [-0.001, 3.586, -4.689], [1.556, 6.277, -4.69], [-6.212, 3.586, -2.781], [3.106, 3.586, -2.781], [-3.106, 3.586, -2.781], [-1.553, 6.276, -2.781], [-1.553, 0.897, -2.781], [0.0, 3.586, -2.781], [1.553, 6.276, -2.781], [-4.659, 2.69, -2.193], [-3.106, 5.38, -2.193], [-1.553, 2.69, -2.193], [0.0, 5.38, -2.193], [0.0, 0.0, -2.193], [1.553, 2.69, -2.193], [3.106, 5.38, -2.193], [-4.659, 2.69, -0.294], [-3.106, 5.38, -0.294], [-1.553, 2.69, -0.294], [0.0, 5.38, -0.294], [0.0, 0.0, -0.294], [1.553, 2.69, -0.294], [3.106, 5.38, -0.294], [-6.212, 3.586, 0.294], [3.106, 3.586, 0.294], [-3.106, 3.586, 0.294], [-1.553, 6.276, 0.294], [-1.553, 0.897, 0.294], [0.0, 3.586, 0.294], [1.553, 6.276, 0.294], [-6.212, 3.586, 2.193], [3.106, 3.586, 2.193], [-3.106, 3.586, 2.193], [-1.553, 6.276, 2.193], [-1.553, 0.897, 2.193], [0.0, 3.586, 2.193], [1.553, 6.276, 2.193], [-4.659, 2.69, 2.781], [-3.106, 5.38, 2.781], [-1.553, 2.69, 2.781], [0.0, 5.38, 2.781], [0.0, 0.0, 2.781], [1.553, 2.69, 2.781], [3.106, 5.38, 2.781], [-4.662, 2.691, 4.682], [-3.102, 5.383, 4.682], [-1.551, 2.686, 4.682], [0.0, 5.38, 4.68], [0.001, -0.0, 4.674], [1.554, 2.689, 4.68], [3.108, 5.38, 4.68], [-6.22, 3.586, 5.281], [3.106, 3.587, 5.271], [-3.106, 3.586, 5.265], [-1.549, 6.283, 5.281], [-1.548, 0.889, 5.281], [0.002, 3.586, 5.271], [1.552, 6.275, 5.271], [-3.105, 3.587, 7.157], [3.108, 3.594, 7.166], [0.006, 3.581, 7.166], [1.546, 6.274, 7.166], [-1.543, 0.882, 7.182], [-1.545, 6.292, 7.182], [-6.229, 3.585, 7.182], [-1.551, 2.68, 7.742], [-4.667, 2.692, 7.741], [-3.099, 5.386, 7.742], [3.1, 5.389, 7.768], [-0.004, 5.369, 7.768], [1.565, 2.691, 7.768], [0.0, -0.0, 7.856], [-1.56, 2.654, 9.62], [-4.683, 2.713, 9.62], [-3.071, 5.388, 9.621], [3.1, 5.416, 9.664], [1.59, 2.676, 9.664], [-0.027, 5.352, 9.665], [-7.762, 2.689, 9.826], [-3.105, 3.585, 10.156], [1.506, 6.298, 10.213], [3.15, 3.614, 10.214], [0.005, 3.531, 10.214], [-1.594, 0.913, 10.31], [-6.174, 3.612, 10.31], [-1.546, 6.229, 10.311], [1.21, 6.548, 12.33], [3.508, 3.75, 12.331], [-0.056, 3.156, 12.332], [-3.102, 3.588, 12.304], [-2.204, 1.043, 12.536], [-1.35, 5.636, 12.537], [-5.756, 4.075, 12.538], [0.002, -0.001, 13.578], [2.237, 1.838, 15.174], [-2.712, 1.009, 15.169], [-1.072, 5.213, 15.17], [1.56, 4.471, 16.131], [-3.107, 3.58, 16.234], [-7.747, 2.689, 16.219], [-5.223, 1.765, 16.967], [-3.589, 6.33, 16.962], [-0.488, 2.645, 16.958], [1.574, 4.452, 18.852], [-3.152, 3.579, 18.914], [0.038, 0.032, 18.936], [-5.124, 1.788, 19.794], [-3.64, 6.272, 19.781], [-0.544, 2.679, 19.775]]}, "structure_relaxed_in_r2scan": {"lattice_angstrom": [[6.212, 5.38, 0.0], [-7.765, 2.69, 0.0], [0.62, -2.838, 35.877]], "species": ["Sn", "Sn", "Sn", "Sn", "Sn", "Sn", "Pt", "Pt", "Pt", "Pt", "Pt", "Al", "Al", "Al", "Al", "Al", "Al", "Al", "N", "N", "N", "N", "N", "N", "N", "Al", "Al", "Al", "Al", "Al", "Al", "Al", "N", "N", "N", "N", "N", "N", "N", "Al", "Al", "Al", "Al", "Al", "Al", "Al", "N", "N", "N", "N", "N", "N", "N", "Al", "Al", "Al", "Al", "Al", "Al", "Al", "N", "N", "N", "N", "N", "N", "N", "Al", "Al", "Al", "Al", "Al", "Al", "Al", "N", "N", "N", "N", "N", "N", "N", "Al", "Al", "Al", "Al", "Al", "Al", "Al", "N", "N", "N", "N", "N", "N", "N", "Al", "Al", "Al", "Al", "Al", "Al", "Al", "N", "N", "N", "N", "N", "N", "N", "Al", "Al", "Al", "Al", "Al", "Al", "Al", "N", "N", "N", "N", "N", "N", "N", "Al", "Al", "Al", "Al", "Al", "Al", "Al", "N", "N", "N", "N", "N", "N", "N", "Sn", "Sn", "Sn", "Sn", "Pt", "Pt", "Pt", "Sn", "Sn", "Sn", "Sn", "Pt", "Pt", "Pt", "Sn", "Sn", "Sn", "Sn", "Sn", "Sn", "Pt", "Pt", "Pt"], "cartesian_positions_angstrom": [[-0.129, 0.047, -15.503], [-3.198, 3.665, -15.287], [1.424, 4.574, -15.234], [2.063, 2.098, -13.246], [-1.108, 5.739, -13.245], [-2.586, 0.96, -13.227], [0.073, 0.29, -12.831], [-3.182, 4.159, -12.598], [1.213, 7.434, -12.602], [-0.767, 2.869, -12.535], [1.426, 4.643, -12.405], [-0.003, 0.017, -10.334], [0.088, 5.346, -10.253], [1.509, 2.791, -10.282], [-3.098, 5.324, -10.307], [-4.679, 2.686, -10.256], [3.0, 5.344, -10.252], [-1.539, 2.685, -10.234], [-1.526, 6.259, -9.77], [-1.607, 0.858, -9.726], [-6.225, 3.648, -9.718], [3.137, 3.56, -9.678], [-3.11, 3.55, -9.645], [-0.024, 3.594, -9.564], [1.545, 6.305, -9.565], [-1.545, 6.271, -7.811], [-1.571, 0.88, -7.789], [-6.218, 3.605, -7.788], [3.115, 3.576, -7.76], [-3.11, 3.578, -7.742], [-0.008, 3.586, -7.697], [1.546, 6.285, -7.696], [-1.557, 8.066, -7.216], [-3.09, 5.379, -7.188], [3.105, 5.367, -7.166], [-1.564, 2.666, -7.166], [1.56, 2.691, -7.163], [-4.675, 2.709, -7.16], [-0.016, 5.388, -7.152], [-4.666, 2.699, -5.261], [-3.099, 5.382, -5.276], [-1.558, 2.678, -5.263], [-0.009, 5.385, -5.257], [-0.002, -0.002, -5.29], [1.556, 2.687, -5.263], [3.109, 5.373, -5.264], [-6.221, 3.585, -4.684], [3.11, 3.581, -4.683], [-3.106, 3.588, -4.686], [-1.557, 6.282, -4.683], [-1.551, 0.889, -4.685], [-0.003, 3.585, -4.688], [1.554, 6.278, -4.687], [-6.212, 3.586, -2.781], [3.106, 3.586, -2.781], [-3.106, 3.586, -2.781], [-1.553, 6.276, -2.781], [-1.553, 0.897, -2.781], [0.0, 3.586, -2.781], [1.553, 6.276, -2.781], [-4.659, 2.69, -2.193], [-3.106, 5.38, -2.193], [-1.553, 2.69, -2.193], [0.0, 5.38, -2.193], [0.0, 0.0, -2.193], [1.553, 2.69, -2.193], [3.106, 5.38, -2.193], [-4.659, 2.69, -0.294], [-3.106, 5.38, -0.294], [-1.553, 2.69, -0.294], [0.0, 5.38, -0.294], [0.0, 0.0, -0.294], [1.553, 2.69, -0.294], [3.106, 5.38, -0.294], [-6.212, 3.586, 0.294], [3.106, 3.586, 0.294], [-3.106, 3.586, 0.294], [-1.553, 6.276, 0.294], [-1.553, 0.897, 0.294], [0.0, 3.586, 0.294], [1.553, 6.276, 0.294], [-6.212, 3.586, 2.193], [3.106, 3.586, 2.193], [-3.106, 3.586, 2.193], [-1.553, 6.276, 2.193], [-1.553, 0.897, 2.193], [0.0, 3.586, 2.193], [1.553, 6.276, 2.193], [-4.659, 2.69, 2.781], [-3.106, 5.38, 2.781], [-1.553, 2.69, 2.781], [0.0, 5.38, 2.781], [0.0, 0.0, 2.781], [1.553, 2.69, 2.781], [3.106, 5.38, 2.781], [-4.66, 2.692, 4.684], [-3.1, 5.384, 4.683], [-1.549, 2.687, 4.684], [0.002, 5.381, 4.681], [0.002, 0.002, 4.679], [1.556, 2.69, 4.681], [3.109, 5.382, 4.682], [-6.216, 3.588, 5.275], [3.109, 3.59, 5.266], [-3.103, 3.588, 5.26], [-1.546, 6.284, 5.275], [-1.547, 0.893, 5.277], [0.004, 3.588, 5.265], [1.554, 6.277, 5.266], [-3.099, 3.591, 7.156], [3.113, 3.597, 7.164], [0.01, 3.585, 7.163], [1.551, 6.277, 7.164], [-1.539, 0.888, 7.184], [-1.541, 6.294, 7.181], [-6.222, 3.587, 7.181], [-1.546, 2.688, 7.734], [-4.657, 2.696, 7.732], [-3.096, 5.388, 7.734], [3.102, 5.391, 7.756], [0.002, 5.372, 7.756], [1.569, 2.695, 7.754], [0.006, 0.003, 7.828], [-1.549, 2.66, 9.623], [-4.677, 2.718, 9.618], [-3.065, 5.402, 9.622], [3.108, 5.423, 9.659], [1.595, 2.679, 9.654], [-0.025, 5.363, 9.658], [-7.76, 2.694, 9.804], [-3.096, 3.596, 10.151], [1.51, 6.302, 10.201], [3.151, 3.622, 10.2], [0.018, 3.541, 10.204], [-1.585, 0.916, 10.271], [-6.173, 3.615, 10.27], [-1.538, 6.243, 10.279], [1.218, 6.53, 12.328], [3.454, 3.757, 12.334], [0.007, 3.213, 12.337], [-3.085, 3.61, 12.305], [-2.214, 1.069, 12.517], [-1.365, 5.672, 12.541], [-5.75, 4.014, 12.502], [-0.03, 0.036, 13.613], [2.196, 1.841, 15.123], [-2.764, 1.02, 15.133], [-1.129, 5.253, 15.173], [1.53, 4.459, 16.172], [-3.178, 3.586, 16.233], [-7.784, 2.671, 16.249], [-5.268, 1.735, 16.999], [-3.633, 6.31, 16.991], [-0.52, 2.627, 16.975], [1.57, 4.403, 18.876], [-3.168, 3.505, 18.904], [-0.007, -0.031, 18.958], [-5.188, 1.704, 19.778], [-3.664, 6.172, 19.783], [-0.502, 2.623, 19.768]]}}], "notes_on_the_results": {"notes": ["the search could add or remove atoms at the chemical potentials given, as if from a reservoir, and the interface energy includes what that gained; had the two crystals been their only source, with pure elements left over, the same cells would give 2.26 J/m², or less if those elements reacted in turn"]}, "run_times": ["structure search with the learned potential PET-MAD, 2 runs (160 to 207 atoms): 810 to 998 s each on 16 vCPUs (AMD EPYC).", "r²SCAN relaxation in our DFT code, 2 runs (160 to 207 atoms): 297 to 424 s each on 16 vCPUs (AMD EPYC, Intel Xeon).", "r²SCAN single point in our DFT code (207 atoms): 724 s on 16 vCPUs (AMD EPYC).", "r²SCAN single point in our DFT code (160 atoms): 184 s on 16 vCPUs (AMD EPYC)."]}